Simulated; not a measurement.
{"formula": "Pb3SnCl8", "space_group": "C2", "property": "Mössbauer parameters", "of": {"nucleus": "119Sn"}, "method": {"name": "r²SCAN+rVV10", "program": "dft", "known_error": "In our tests its isomer shifts missed 27 measured ones by 0.12 mm/s on average, and its splittings were typically a quarter off, and too large for tin(II)."}, "notes": ["The parameters are for atoms at rest. Velocities are for the γ ray of 23.87 keV. The splitting has the sign of eQVzz, for the excited level's tabulated quadrupole moment Q of −132 mb (Stone, IAEA, INDC(NDS)-0833, 2021).", "The isomer shift is against CaSnO₃ or SnO₂, from the density at the nucleus by a straight line that is fitted to the measured shifts of 27 sites. How well it ranks similar crystals hasn't been tested.", "Spin–orbit coupling is left out, which can move the gradients at and beside Pb and Sn. In our tests it moved some heavy elements' by next to nothing, and Bi's in Bi₂Se₃ by over half.", "Where the asymmetry is near 1, the signs and Vzz's axis say little.", "The remaining notes are on the crystal's structure and ground state.", "Without spin–orbit coupling, the gap in r²SCAN+rVV10 of a halide of Tl or Pb is typically about 10% too narrow.", "With spin–orbit coupling a gap in r²SCAN+rVV10 is usually too narrow, so it needn't be nearer the real one than the gap without."], "caution": "The crystal's structure or ground state is in some doubt; see the notes after the results.", "structure": {"cell": {"a": 9.054, "b": 13.51, "c": 6.767, "beta": 125.66}, "sites": [["Pb", "2a", 0, 0, 0], ["Pb", "2a", 0, 0.4314, 0], ["Pb", "2b", 0, 0.7439, 0.5], ["Sn", "2b", 0, 0.3133, 0.5], ["Cl", "4c", 0.13, 0.1812, 0.3623], ["Cl", "4c", 0.1364, 0.5696, 0.8538], ["Cl", "4c", 0.1906, 0.9248, 0.4976], ["Cl", "4c", 0.1986, 0.8206, 0.0042]], "relaxed_in": "r²SCAN+rVV10", "starting_structure": "a calculated one from the Alexandria database"}, "values": {"sites": {"Sn": {"isomer_shift_mm_per_s": 3.99, "quadrupole_splitting_mm_per_s": -0.72, "Vzz_1e21_V_per_m2": 7.55, "asymmetry": 0.97, "Vzz_axis": "at 83° to its shortest bond (to Cl)"}}}, "ground_state": {"method": "r²SCAN+rVV10", "program": "dft", "energy_above_hull_meV_per_atom": 51, "magnetic_order": "none"}, "notes_on_the_results": {"notes": ["By Löwdin's projections, Sn's valence shell holds 1.89 s and 1.41 p electrons, of which the p orbital along the axis of Vzz holds 0.44 electrons, and the two across it 0.49 each on average. These counts move charge from anions to cations, so they compare only between sites with like neighbours, and to about 0.03 electron. In our tests an imbalance of under 0.2 electron followed the gradient poorly. In a few test crystals an s electron was worth about +3.6 mm/s of shift, and a p electron −0.4.", "The remaining notes are on the crystal's structure and ground state.", "The crystal's relaxation began in space group P1 with 12 atoms in the primitive cell, and ended within 0.03 Å of the higher symmetry of space group C2.", "Started from a learned potential's guess instead, DFT relaxes the crystal into another form, with space group C2 and 27.98 Å³ per atom, which is 7 meV per atom lower, and which the energy above the hull doesn't count."]}, "run_times": {"this_property": ["r²SCAN+rVV10 single point with electric field gradients (12 atoms, 150 k-points): 29 s on 16 vCPUs (Intel Xeon).", "r²SCAN+rVV10 single point (12 atoms, 150 k-points): 38 s on 16 vCPUs (Intel Xeon).", "Together these used 18 vCPU-minutes."]}}